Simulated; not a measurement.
{"formula": "Pd3P2S8", "space_group": "P-3m1", "property": "relaxed structure and ground state", "method": {"name": "OFR2", "program": "VASP 6.6.1", "in_general": "The crystal is relaxed with density functional theory in VASP, a plane-wave PAW code, using OFR2, a meta-GGA functional that takes the density's Laplacian in place of the orbitals' kinetic energy, with spin. DFT starts from a learned potential's guess (PET-MAD or PET-OMat) where that lies near the starting structure, and from the starting structure too where the guess goes far. A few collinear magnetic orders are tried wherever a moment survives, and the relaxation keeps the starting symmetry unless such an order lowers it. All this is at 0 K, for perfectly ordered crystals, without zero-point energy, spin–orbit coupling, a Hubbard U or long-range dispersion forces. VASP gives the energies, forces and stresses, and our own optimiser moves the atoms and the cell, with the stress corrected for the finite cutoff. In our tests 14 of 17 magnets with up to four atoms gave a result, for 4 to 38 core-hours each, and most larger ones hadn't after three hours on 16 CPUs. Its stress missed its energy's slope by enough to move the volumes of elemental H, Mn and Fe by 4 to 5%, and its forces on Zr were noisy by up to 0.08 eV/Å. Two elements that it doesn't take here converged in it to energies that seem too low by over 0.1 eV per atom, and a compound could do the same.", "caveats": ["In our tests this functional took one or more elements, which it isn't run on, to energies that seem too low by over 0.1 eV per atom. A compound could do the same."]}, "values": {"volume_Å3_per_atom": 23.13, "density_g_per_cm3": 3.52, "formation_energy_eV_per_atom": -0.346, "band_gap_eV": 1.57, "least_direct_gap_eV": 1.7, "magnetic_order": "none"}, "structure": {"cell": {"a": 6.902, "c": 7.286}, "sites": [["Pd", "3e", 0.5, 0, 0], ["P", "2d", "1/3", "2/3", 0.3321], ["S", "2d", "1/3", "2/3", 0.5953], ["S", "6i", 0.1798, 0.8202, 0.1838]], "relaxed_in": "OFR2", "starting_structure": "a measured one from the Crystallography Open Database", "before_relaxation": {"space_group": "P-3m1", "cell": {"a": 6.836, "c": 7.239}, "sites": [["Pd", "3e", 0.5, 0, 0], ["P", "2d", "1/3", "2/3", 0.3], ["S", "2d", "1/3", "2/3", 0.58], ["S", "6i", 0.174, 0.826, 0.177]]}}, "measured": ["Measured at an unlisted temperature: a = 6.836 Å and c = 7.239 Å (Bither et al., Journal of Solid State Chemistry 3, 300, 1971; COD 1527147). The relaxed volume is 2.6% larger. In the measured cell, the relaxed fractional coordinates put every atom within 0.24 Å of its measured place."], "notes_on_the_results": {"notes": ["Relaxed Pd₃P₂S₈: space group P-3m1, 13 atoms in the primitive cell, 23.13 Å³ per atom, 3.52 g/cm³", "Neighbours: Pd has 4 S at 2.34 Å [PdS₄ square, angles 86 to 94°]. P has 4 S (1 at 1.92 and 3 at 2.13 Å). S1 has 1 P at 1.92 Å. S2 has 1 P at 2.13 Å and 2 Pd at 2.34 Å. The shortest Pd–Pd distance is 3.45 Å.", "The strongest bonds, judged by their lengths, form layers, and the shortest contact between those is Pd–S at 3.56 Å.", "DFT ends in this structure both from the starting structure and from a learned potential's guess.", "Formation energy: −0.346 eV per atom, from fcc Pd (space group Fm-3m, ferromagnetic in OFR2, unlike the real metal), black P (space group Cmce; measured enthalpies usually start from red P or else from white P, which lies higher) and orthorhombic S₈ (space group Fddd).", "Magnetism: no moments survive from a start with parallel spins.", "Band gap (OFR2): 1.57 eV, indirect, from A to K. The least direct gap is 1.70 eV, at K."]}, "run_times": {"this_calculation": ["VASP, OFR2 single point, 2 runs (13 atoms, 18 k-points, spin-polarised, light settings): 4.2 to 5.0 min each on 4 vCPUs (AMD EPYC).", "The learned potential PET-OMat, finite-difference Hessian to precondition DFT's relaxation, 3 runs (13 atoms): 8 to 9 s each on 4 vCPUs (AMD EPYC), summing to 25 s.", "VASP, OFR2 relaxation, 3 runs (13 atoms): from 12 min (18 k-points, 7 steps) to 14 min (18 k-points, 5 steps) on 16 vCPUs (AMD EPYC), summing to 39 min.", "VASP, OFR2 single point with band energies (13 atoms, 48 k-points, bands at 59 k-points): 4.3 min on 16 vCPUs (AMD EPYC).", "Together these used 12 vCPU-hours."]}}